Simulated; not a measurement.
{"series": "NO* → N* + O* on Mo(110)", "what_changes": "the layer that covers the face", "about": "These values are gathered from the members' own records, and the series may have further members that aren't given here. A pair of members is compared in the methods that have both. The methods disagree on it if two put it in opposite orders, each by more than any stated margin, and it's otherwise too close to tell if one is within that margin. Signs are counted likewise. A percentage is null where the mean size is within the margin. Agreement between methods doesn't show that they're right.", "quantities": [{"quantity": "the top above the reactants, in eV", "methods_and_checks": ["Plane-wave PAW DFT. rev-vdW-DF2 made the structures and vibrations, from starts that learned potentials proposed, and r²SCAN+rVV10, optB88-vdW and RPBE are single points on those structures. optB88-vdW is close kin to rev-vdW-DF2, so their agreement shows little. RPBE has no dispersion, so it binds large fragments too weakly, to the slab and to each other. A star marks what is adsorbed. Energies are electronic, with no zero-point energy unless they say so. PET-MAD ran with D3 dispersion. A covered cell keeps its whole layer, and no barrier to getting through that is counted. Against 15 barriers of small molecules on Ru, Rh, Ir and NiAl, derived from measurements (three are those of functionals that match molecular beams, one of them RPBE), the mean absolute error was 0.41 eV (46% of the mean size) in rev-vdW-DF2, 0.50 (55%) in r²SCAN+rVV10, 0.35 (39%) in optB88-vdW and 0.16 (18%) in RPBE. On average rev-vdW-DF2 put the 7 from the gas 0.56 eV (77%) too low, the 5 splittings on the surface 0.29 eV (31%) too low and the 3 recombinations 0.28 eV (22%) too high. In rev-vdW-DF2, 29 differences between them of over 0.2 eV (0.87 on average) were 58% off, and 86% had the right sign. So rev-vdW-DF2 missed our pass mark (0.2 eV and 25%, with differences under 50% off and 85% right in sign). RPBE met it. Trends between faces are barely tested. No measured case had a halogen, a precursor or a large ligand, or was on Mo or a silicide. That check is of clean faces. Among spectators only two values were checked, water's binding among O on Ru and CO's barrier to burning among O on Rh (with 0.44 of a layer, against the measured 0.5), and the mean absolute error was 0.18 eV (20% of the mean size) in rev-vdW-DF2, 0.33 (37%) in r²SCAN+rVV10, 0.18 (21%) in optB88-vdW and 0.27 (30%) in RPBE. These are too few for a pass."], "members": [{"member": "none", "note": "In DFT a rough band between a minimum of the reactants and one of the products showed no saddle above both, so the top is the highest minimum on it.", "rev-vdW-DF2": 0.0, "r²SCAN+rVV10": 0.0, "optB88-vdW": 0.0, "RPBE": 0.0}, {"member": "O*, 12 in the cell, or 10.7 a nm²", "note": "In DFT a rough band between a minimum of the reactants and one of the products showed no saddle above both, so the top is the highest minimum on it. Its own record lists doubts. ", "rev-vdW-DF2": 0.36, "r²SCAN+rVV10": 0.42, "optB88-vdW": 0.35, "RPBE": 0.44}], "agreement": {"margin": 0.05, "all methods but RPBE": {"on_each_member's_sign": {"agree": 1, "disagree": 0, "too_close_to_tell": 1}, "on_each_pair's_order": {"agree": 1, "disagree": 0}}, "all methods": {"on_each_member's_sign": {"agree": 1, "disagree": 0, "too_close_to_tell": 1}, "on_each_pair's_order": {"agree": 1, "disagree": 0}}, "r²SCAN+rVV10 against rev-vdW-DF2": {"on_each_member's_sign": {"agree": 1, "disagree": 0, "too_close_to_tell": 1}, "on_each_pair's_order": {"agree": 1, "disagree": 0}, "mean_difference": 0.03, "mean_absolute_difference_as_percent_of_the_mean_size": 16.7, "mean_absolute_difference_in_changes_between_members_as_percent_of_their_mean_size": 16.7}, "optB88-vdW against rev-vdW-DF2": {"on_each_member's_sign": {"agree": 1, "disagree": 0, "too_close_to_tell": 1}, "on_each_pair's_order": {"agree": 1, "disagree": 0}, "mean_difference": -0.005, "mean_absolute_difference_as_percent_of_the_mean_size": 2.8, "mean_absolute_difference_in_changes_between_members_as_percent_of_their_mean_size": 2.8}, "RPBE against rev-vdW-DF2": {"on_each_member's_sign": {"agree": 1, "disagree": 0, "too_close_to_tell": 1}, "on_each_pair's_order": {"agree": 1, "disagree": 0}, "mean_difference": 0.04, "mean_absolute_difference_as_percent_of_the_mean_size": 22.2, "mean_absolute_difference_in_changes_between_members_as_percent_of_their_mean_size": 22.2}}}]}